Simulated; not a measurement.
{"formula": "Mo3Si0.25Ga0.75", "space_group": "Pm-3n", "property": "random alloy", "of": {"alloy": "Mo3Si1-xGax", "x": 0.75}, "method": {"name": "r²SCAN on a special quasirandom cell of 64 atoms, at 0 K and without the entropy of mixing", "program": "The DFT code, and icet 4.0 for the arrangement", "known_error": "We have no test on such alloys, and in our tests on eight alloys of two metals, the mixing energy missed the measured or fitted one by 17 meV per atom on average, and by 48 in Cu–Au."}, "notes": ["Neither end member was found to have moments, and the cell was calculated without spin.", "The cell holds only 4 Si atoms, so it is a rough stand-in for a random alloy.", "The distances are means over each shared site's 12 nearest atoms.", "The formation energy is relative to bcc Mo, α-Ga and diamond Si."], "values": {"mixing_energy_meV_per_atom": -1.6, "interaction_parameter_eV_per_shared_site": -0.034, "formation_energy_eV_per_atom": -0.224, "density_g_per_cm3": 9.65, "volume_Å3_per_atom": 14.94, "volume_above_vegards_law_percent": 0.0, "mean_nearest_neighbour_distances_Å": {"Mo–Si": 2.74, "Mo–Ga": 2.76}}, "structure": {"cell": {"a": 4.925}, "sites": [["Mo", "6c", 0.25, 0, 0.5], [{"Si": 0.25, "Ga": 0.75}, "2a", 0, 0, 0]], "relaxed_in": "r²SCAN", "starting_structure": "one between the relaxed Mo3Si and Mo3Ga, both begun in the structure of Mo3Si, which is a measured one from the Crystallography Open Database"}, "ground_state": {"method": "r²SCAN", "program": "dft", "energy_above_hull_meV_per_atom": 1}, "notes_on_the_results": {"notes": ["The mixing energy takes the end members on the cell's own k-points, and would be −2.5 meV per atom with them on their usual meshes. In our tests on small cells of metals, the k-points left errors of up to 4 meV per atom in the mixing energy.", "The structure is the supercell's average, in Mo3Si's symmetry, and the atoms lie up to 0.03 Å from its sites. A learned potential took the relaxation's first steps, and DFT finished it."]}, "run_times": {"this_property": ["r²SCAN single point, 12 runs (8 atoms): from 3 s (5×5×5 k-mesh, spin-polarised) to 27 s (800 k-points) on 4 vCPUs, summing to 1.9 min.", "r²SCAN single point (64 atoms, 100 k-points): 5.7 min on 16 vCPUs (AMD EPYC).", "r²SCAN relaxation, 2 runs (8 atoms, 500 k-points): 8 s (4 steps) and 11 s (5 steps) on 4 vCPUs.", "r²SCAN relaxation (64 atoms, 48 k-points, 4 steps): 4.2 min on 16 vCPUs (AMD EPYC).", "r²SCAN single point with band energies, 2 runs (8 atoms, 500 k-points): 8 s (bands at 85 k-points) and 10 s (bands at 100 k-points) on 4 vCPUs.", "The learned potential PET-MAD, first guess at the structure, which DFT may not use (8 atoms): 12 s on 4 vCPUs (Intel Xeon).", "The learned potential PET-MAD, relaxations of the shaken end members, with the choice of their supercell (64 atoms): 22 s on 4 vCPUs (Intel Xeon).", "icet and the learned potential PET-MAD, search for a special quasirandom structure, and its relaxation to start DFT from (64 atoms): 23 s on 4 vCPUs (Intel Xeon).", "Together these used 2.9 vCPU-hours.", "Its runs, timed or not, include those on its pure end members."]}}